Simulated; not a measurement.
{"formula": "Zr4Pt2N", "space_group": "Fd-3m", "property": "plasma frequency and Fermi velocity", "method": {"name": "r²SCAN", "program": "The DFT code and BoltzTraP2 26.3.1", "known_error": "In our tests on 28 metals, its plasma frequencies missed the measured ones by 13% in the median and were mostly too high, most of all in the magnets Fe and FeSn, at 1.7 and 2.6 times the measured."}, "notes": ["BoltzTraP2 interpolated the bands from 120 irreducible k-points. The sums over the Fermi surface are at 300 K, without spin–orbit coupling. The plasma frequency is Drude's, unscreened. All electrons are taken to have one mean free path λ, which isn't calculated. Correlations that make electrons heavier are left out."], "structure": {"origin_choice": 2, "cell": {"a": 12.514}, "sites": [["Zr", "16c", 0, 0, 0], ["Zr", "48f", 0.4427, 0.125, 0.125], ["Pt", "32e", 0.2194, 0.2194, 0.2194], ["N", "16d", 0.5, 0.5, 0.5]], "relaxed_in": "r²SCAN", "starting_structure": "a calculated one from the Materials Project"}, "values": {"plasma_frequency_eV": 1.03, "rms_fermi_velocity_1e5_m_per_s": 2.1, "resistivity_times_mean_free_path_1e-16_ohm_m2": 103}, "ground_state": {"method": "r²SCAN", "program": "dft", "energy_above_hull_meV_per_atom": 1, "magnetic_order": "none"}, "notes_on_the_results": {"notes": ["On their own k-mesh, these sums have 0.16 states per eV and atom at the Fermi level."]}, "run_times": {"this_property": ["r²SCAN single point with band energies, 7 runs (28 atoms, 5×5×5 k-mesh): from 13 s (bands at 16 k-points) to 94 s (bands at 320 k-points) on 16 vCPUs (AMD EPYC), summing to 5.6 min.", "BoltzTraP2, band interpolation and Boltzmann transport, 4 runs (28 atoms, 12 bands): from 3 s (16 irreducible k-points) to 5 s (120 irreducible k-points) on 4 vCPUs (AMD EPYC), summing to 15 s.", "Together these used 90 vCPU-minutes."]}}